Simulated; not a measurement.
{"formula": "ScCoPtGa", "space_group": "F-43m", "property": "magnetic ground state among collinear orders", "method": {"name": "r²SCAN", "program": "dft", "known_error": "On metals of V to Ni other than oxides and halides in our tests, it told rightly whether a magnet has a net moment or is an antiferromagnet in 82 of 96, made strong magnets' net moments 14% too large on average, and gave moments to 13 of 22 that have no magnetic order. Its competing phases and elements may have used any of our builds. Put on one zero, their energies agreed within 0.13 meV per atom in nine of ten, but about one magnetic run in fifty ended in another state."}, "notes": ["The moments are spins alone, and a site's is that within a sphere whose radius is about 0.4 of its atom's shortest bond.", "The values with spin–orbit coupling rest on a further run, with no atom moved and the spins started along c. All the others leave it out.", "r²SCAN puts the magnetic metals Cr, Fe and Co too low in energy beside many of their compounds, so one that has been made can seem unstable, most of all where that element is among its competing phases.", "Plain r²SCAN's moments in the antiferromagnetic metals that we tested were about right where the measured ones are large, but 1 to 2 μB too high where those are about 2 μB or less. Plain r²SCAN also gives moments, small or large, to many metals that have no magnetic order."], "caution": "Some of these results are doubtful; see the notes after them.", "structure": {"cell": {"a": 6.205}, "sites": [["Sc", "4a", 0, 0, 0], ["Co", "4c", 0.25, 0.25, 0.25], ["Pt", "4d", 0.75, 0.75, 0.75], ["Ga", "4b", 0.5, 0.5, 0.5]], "relaxed_in": "r²SCAN", "starting_structure": "a calculated one from the Open Quantum Materials Database"}, "values": {"magnetic_order": "antiferromagnetic", "kind_of_order_is_decided_in_this_method": true, "net_moment_μB_per_formula_unit": 0.0, "site_moments_μB": {"Co": [1.59, -1.59], "Pt": [0.06, -0.06]}, "with_spin_orbit": {"sizes_of_spin_moments_μB": {"Co": 1.59}}, "without_it_on_the_same_k_points": {"sizes_of_spin_moments_μB": {"Co": 1.59}}, "list_of_orders": [{"order": "the ground state's order (spins opposed in 2/3 of the Co–Co pairs at 4.39 Å and none at 6.20 Å)", "energy_meV_per_magnetic_atom": -37}, {"order": "parallel spins", "energy_meV_per_magnetic_atom": 0}, {"order": "spins opposed in 2/3 of the Co–Co pairs at 4.39 Å and 1/3 at 6.20 Å", "energy_meV_per_magnetic_atom": 34}, {"order": "spins opposed in half of the Co–Co pairs at 4.39 Å and all at 6.20 Å", "energy_meV_per_magnetic_atom": 177}]}, "ground_state": {"method": "r²SCAN", "program": "dft", "energy_above_hull_meV_per_atom": 89}, "notes_on_the_results": {"notes": ["By their coarse meshes of k-points, the list's energies can be several meV off.", "Spins are opposed in 2/3 of the Co–Co pairs at 4.39 Å and in none at 6.20 Å. The spins form alternating (100) layers, 3.1 Å apart.", "This is the lowest state found from five collinear starts. The list's distances and energies, per Co, are from rougher runs with fewer k-points, on the structure relaxed from parallel spins. With the two compared states relaxed and with the full k-points, this state lies 38 meV per Co below parallel spins. The list leaves out the state without moments, which lies at +535.", "In its magnetic order, a distortion strains the crystal by up to 0.2%, which is averaged out in the structure that is given."]}}